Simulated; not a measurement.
{"formula": "Sc2CuAg3", "space_group": "P4mm", "property": "plasma frequency and Fermi velocity", "method": {"name": "r²SCAN", "program": "The DFT code and BoltzTraP2 26.3.1", "known_error": "In our tests on 28 metals, its plasma frequencies missed the measured ones by 13% in the median and were mostly too high, most of all in the magnets Fe and FeSn, at 1.7 and 2.6 times the measured."}, "notes": ["BoltzTraP2 interpolated the bands from 440 irreducible k-points. The sums over the Fermi surface are at 300 K, without spin–orbit coupling. The plasma frequency is Drude's, unscreened. All electrons are taken to have one mean free path λ, which isn't calculated. Correlations that make electrons heavier are left out."], "structure": {"cell": {"a": 3.468, "c": 8.804}, "sites": [["Sc", "1a", 0, 0, 0], ["Sc", "1b", 0.5, 0.5, 0.4837], ["Cu", "1a", 0, 0, 0.3285], ["Ag", "1a", 0, 0, 0.6549], ["Ag", "1b", 0.5, 0.5, 0.17], ["Ag", "1b", 0.5, 0.5, 0.827]], "relaxed_in": "r²SCAN", "starting_structure": "a calculated one from the Open Quantum Materials Database"}, "values": {"plasma_frequency_eV": 4.14, "rms_fermi_velocity_1e5_m_per_s": 5.7, "resistivity_times_mean_free_path_1e-16_ohm_m2": 17.1, "lowest_plasma_frequency_eV": 3.54, "highest_plasma_frequency_eV": 4.41, "resistivity_times_mean_free_path_along_best_axis_1e-16_ohm_m2": 15.3, "resistivity_times_mean_free_path_along_worst_axis_1e-16_ohm_m2": 22.4}, "ground_state": {"method": "r²SCAN", "program": "dft", "energy_above_hull_meV_per_atom": 20, "magnetic_order": "none"}, "notes_on_the_results": {"notes": ["The plasma frequency is 4.41 eV in the ab plane and 3.54 along c, with a root mean square of 4.14. On their own k-mesh, these sums have 0.36 states per eV and atom at the Fermi level.", "The resistivity times λ is 15.3 × 10⁻¹⁶ Ω m² in the ab plane and 22.4 along c, with a harmonic mean of 17.1."]}, "run_times": {"this_property": ["r²SCAN single point with band energies, 4 runs (6 atoms, 384 k-points): from 22 s (bands at 84 k-points) to 45 s (bands at 320 k-points) on 4 vCPUs (AMD EPYC), summing to 2.2 min.", "r²SCAN single point with band energies (6 atoms, 384 k-points, bands at 440 k-points): 12 s on 16 vCPUs (AMD EPYC).", "BoltzTraP2, band interpolation and Boltzmann transport, 3 runs (6 atoms): from 7 s (4 bands, 84 irreducible k-points) to 9 s (4 bands, 440 irreducible k-points) on 4 vCPUs (AMD EPYC), summing to 24 s.", "Together these used 14 vCPU-minutes."]}}